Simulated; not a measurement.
{"formula": "GeNbTe", "space_group": "P4/nmm", "property": "electric field gradients and quadrupole couplings", "method": {"name": "r²SCAN+rVV10", "program": "dft", "known_error": "In our tests on 74 crystals, 83 quadrupole couplings of various elements lay typically 10% from the measured ones, and within 25% four times in five, though small ones can be far off."}, "notes": ["The gradients are for atoms at rest. Vzz is the tensor's principal value of largest size. A coupling is the size of eQVzz/h, for the isotope's tabulated quadrupole moment Q (Stone, IAEA, INDC(NDS)-0833, 2021).", "Spin–orbit coupling is left out, which can move the gradients at and beside Te. In our tests it moved some heavy elements' by next to nothing, and Bi's in Bi₂Se₃ by over half."], "caution": "Some of these results are doubtful; see the notes after them.", "values": {"sites": {"Ge": {"Vzz_1e21_V_per_m2": -13.1, "asymmetry": 0.0, "isotope": "73Ge", "quadrupole_coupling_size_MHz": 61.9, "highest_NQR_line_MHz": 10.3}, "Nb": {"Vzz_1e21_V_per_m2": -2.52, "asymmetry": 0.0, "Vzz_axis": "along c", "isotope": "93Nb", "quadrupole_coupling_size_MHz": 19.5, "highest_NQR_line_MHz": 3.25}, "Te": {"Vzz_1e21_V_per_m2": -5.71, "asymmetry": 0.0}}}, "structure": {"origin_choice": 2, "cell": {"a": 3.619, "c": 10.038}, "sites": [["Ge", "2a", 0.75, 0.25, 0], ["Nb", "2c", 0.25, 0.25, 0.2002], ["Te", "2c", 0.25, 0.25, 0.6628]], "relaxed_in": "r²SCAN+rVV10", "starting_structure": "a calculated one from the Alexandria database"}, "ground_state": {"method": "r²SCAN+rVV10", "program": "dft", "energy_above_hull_meV_per_atom": 59, "magnetic_order": "none"}, "notes_on_the_results": {"notes": ["By Löwdin's projections, Nb's d orbitals hold 4.39 electrons, and dxy + dx²−y² − (dxz + dyz)/2 − dz² is −0.15, with z along the axis of Vzz. These counts move charge from anions to cations, so they compare only between sites with like neighbours, and to about 0.03 electron. A positive imbalance makes Vzz more positive, but uneven p orbitals, which aren't counted, often outweigh it.", "At Ge and Te, a coarser mesh of k-points may change the gradient by up to a quarter, or by 0.04 × 10²¹ V/m² where it is small."]}, "run_times": {"this_property": ["r²SCAN+rVV10 single point with electric field gradients (6 atoms, 3,072 k-points): 16 s on 16 vCPUs (Intel Xeon).", "r²SCAN+rVV10 single point with electric field gradients (6 atoms, 1,568 k-points): 34 s on 4 vCPUs (Intel Xeon).", "r²SCAN+rVV10 single point (6 atoms, 726 k-points): 29 s on 4 vCPUs (Intel Xeon).", "Together these used 8.5 vCPU-minutes."]}}